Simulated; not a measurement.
{"formula": "Y8CAs3Se3", "space_group": "R-3m", "property": "relaxed structure and formation energy", "method": {"name": "r²SCAN+rVV10", "program": "dft"}, "notes": ["A learned potential took the relaxation's first steps, and DFT finished it. No distortion of lower symmetry was looked for, except any that an order of spins or orbitals brings, so the crystal may be unstable against one.", "The hull is built from a list of measured and predicted phases of these elements, in the same method. Most of those were relaxed by a learned potential and then loosely by DFT, which in a few left the potential's cell as it was.", "In our tests the cohesive energies of 22 transition metals missed by 0.4 eV per atom on average, and a compound carries its elements' errors in proportion.", "The states at the Fermi level are averaged over about 0.1 eV.", "A label such as Y1 counts that element's sites, in the structure's order.", "Our list of phases has no other structure of this formula, so none was compared."], "structure": {"cell": {"a": 8.068, "c": 19.684}, "sites": [["Y", "6c", 0, 0, 0.2461], ["Y", "18h", 0.1487, 0.8513, 0.0768], ["C", "3a", 0, 0, 0], ["As", "9d", 0.5, 0, 0.5], ["Se", "9e", 0.5, 0, 0]], "relaxed_in": "r²SCAN+rVV10", "before_relaxation": {"source": "a calculated one from the Alexandria database", "space_group": "R-3m", "cell": {"a": 8.131, "c": 19.843}, "sites": [["Y", "6c", 0, 0, 0.2458], ["Y", "18h", 0.1466, 0.8534, 0.0758], ["C", "3a", 0, 0, 0], ["As", "9d", 0.5, 0, 0.5], ["Se", "9e", 0.5, 0, 0]]}}, "values": {"formation_energy_eV_per_atom": -1.644, "energy_above_hull_meV_per_atom": 67, "cohesive_energy_eV_per_atom": 5.63, "band_gap_eV": 0.0, "states_at_fermi_level_per_eV_per_atom": 0.48, "unenhanced_sommerfeld_coefficient_mJ_per_K2_per_mol_of_atoms": 1.14, "density_g_per_cm3": 5.32, "volume_Å3_per_atom": 24.66, "magnetic_order": "none", "dimensions_of_bonding": 3, "is_polar": false, "nearest_neighbours_Å": {"Y–C": 2.57, "Y–As": 2.81, "Y–Se": 2.89}, "neighbours": {"Y1": "3 As at 2.81 Å and 3 Se at 2.89 Å [YAs₃Se₃ octahedron]", "Y2": "1 C at 2.57 Å, 2 As at 2.83 Å, 2 Se at 2.89 Å and 4 Y (2 at 3.60 and 2 at 3.67 Å) [YCAs₂Se₂ square pyramid]", "C": "6 Y at 2.57 Å", "As": "6 Y (2 at 2.81 and 4 at 2.83 Å)", "Se": "6 Y at 2.89 Å"}, "lowest_mixture_of_other_formulas": [{"formula": "Y3As2Se", "space_group": "Immm", "share_of_atoms": 0.6, "formation_energy_eV_per_atom": -1.972, "structure_is_from": "OQMD"}, {"formula": "Y3CSe2", "space_group": "Fddd", "share_of_atoms": 0.2, "formation_energy_eV_per_atom": -1.679, "structure_is_by_analogy": true}, {"formula": "Y2CSe", "space_group": "R-3m", "share_of_atoms": 0.133, "formation_energy_eV_per_atom": -1.438, "structure_is_from": "Alexandria"}, {"formula": "Y", "share_of_atoms": 0.067}], "energy_above_that_mixture_meV_per_atom": 67}, "notes_on_the_results": {"notes": ["Through its 3 As and 3 Se, Y1 shares edges with 12 Y, and corners with 6 Y (Y–As/Se–Y 180°). Through its 1 C, 2 As and 2 Se, Y2 shares edges with 8 Y, and corners with 9 Y (Y–As/Se/C–Y 101 to 180°).", "The formation energy is relative to hcp Y (ferromagnetic in r²SCAN+rVV10, unlike the real metal; the moments lower that metal by about 40 meV per Y atom), graphite, grey As and trigonal Se.", "No lower state came from starting with parallel or opposed spins."], "on_the_method": {"known_error": "On compounds with a large volume per atom in our tests, it missed measured formation enthalpies by 0.06 eV per atom and volumes by 1.7% on average. Its competing phases and elements may have used any of our builds. Put on one zero, their energies agreed within 0.13 meV per atom in nine of ten, but about one magnetic run in fifty ended in another state."}}, "run_times": {"relaxation_and_ground_state": ["The learned potential PET-MAD, first guess at the structure, which DFT may not use (15 atoms): 13 s on 4 vCPUs (AMD EPYC).", "r²SCAN+rVV10 single point, 3 runs (15 atoms): from 21 s (108 k-points, light settings) to 34 s (3×3×3 k-mesh, spin-polarised) on 4 vCPUs (Intel Xeon), summing to 77 s.", "r²SCAN+rVV10 single point, 9 runs: from 7 s to 18 s (both of those: 15 atoms, 108 k-points, spin-polarised, light settings) on 16 vCPUs, summing to 2.0 min.", "r²SCAN+rVV10 relaxation (15 atoms, 5×5×5 k-mesh, 5 steps): 14 s on 16 vCPUs (Intel Xeon).", "r²SCAN+rVV10 single point with band energies (15 atoms, 5×5×5 k-mesh, bands at 65 k-points): 9 s on 16 vCPUs (AMD EPYC).", "Together these used 45 vCPU-minutes."]}}